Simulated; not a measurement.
{"formula": "Ba2Rh2In", "space_group": "C2/c", "property": "optical response and colour of a metal", "method": {"name": "r²SCAN", "program": "dft", "known_error": "In our tests on 21 metals, its reflectance near 633 nm missed the measured one by 4 percentage points in the median, but by 19 to 28 in copper, TiN and AuAl₂, and in an earlier test by 38 in VN."}, "notes": ["The spectrum is that of independent particles, without local fields or spin–orbit coupling. The free electrons' damping isn't calculated, but taken as 0.1 eV. The transitions between bands are smeared by 0.1 eV, and their lifetimes, which would smooth peaks and dips, are left out.", "A reflectance is a flat surface's at normal incidence, and the colour is that of its mirror reflection in daylight. They and ε are means over polarisations. The film is free-standing and has that mean ε, and the sunlight is AM1.5G. The sphere is far smaller than the wavelength, and a value for a range is a mean over photon energy. The dip is the lowest clear local minimum from 390 to 750 nm, and its place is only rough.", "The lowest plasmon is taken as the first energy at which ε₁ rises through zero with an ε₂ under 2, or under 5 if that zero is sharp. The strongest peak of energy loss can lie far higher. Over 8 eV ε₁ often grazes zero, so the plasmon can be many eV wide, and another zero could have counted. Its energy hasn't been tested against measurement."], "structure": {"cell": {"a": 10.659, "b": 6.336, "c": 8.201, "beta": 103.44}, "sites": [["Ba", "8f", 0.1472, 0.1342, 0.1448], ["Rh", "8f", 0.1421, 0.3488, 0.5099], ["In", "4e", 0, 0.592, 0.25]], "relaxed_in": "r²SCAN", "starting_structure": "a calculated one, made by putting other elements into a structure from the Materials Project or the Crystallography Open Database and relaxing it with the learned potential PET-OMat"}, "values": {"unscreened_plasma_energy_of_free_electrons_eV": 2.6, "least_unscreened_plasma_energy_over_polarisations_eV": 2.01, "polarisation_of_plasmon_and_onset": "in the direction in which the crystal conducts best", "lowest_plasmon_eV": 10.09, "interband_onset_eV": null, "reflectance_percent": {"450 nm": 49, "550 nm": 49, "633 nm": 53, "650 nm": 53}, "permittivity_at_633_nm": {"ε1": 0.99, "ε2": 19}, "dip_in_reflectance": {"wavelength_nm": 560, "reflectance_percent": 49}, "interband_ε2": {"0.5 eV": 37, "0.75 eV": 29, "1 eV": 24, "1.25 eV": 23, "1.5 eV": 20, "2 eV": 18, "3 eV": 14, "5 eV": 3.2}, "colour_CIELAB": {"L*": 76, "a*": 2, "b*": 1, "C*": 2}, "sunlight_absorbed_by_an_opaque_piece_percent": 48, "daylight_through_a_10_nm_film_percent": 27, "width_of_hyperbolic_range_eV": 0.0, "absorption_of_a_small_sphere_in_water_um2_per_um3": {"400 to 700 nm": 16, "700 to 1350 nm": 5.4}, "mean_interband_ε2_from_800_to_2500_nm": 26}, "ground_state": {"method": "r²SCAN", "program": "dft", "energy_above_hull_meV_per_atom": 0, "magnetic_order": "none"}, "notes_on_the_results": {"notes": ["The free electrons' plasma energy is 2.60 eV (3.2 at 18° from a, 2.5 along b and 2.0 at 32° from c). The plasmon is given for light polarised in the direction in which the crystal conducts best. That polarisation's ε₁ first rises through zero at 5.47 eV, but with an ε₂ of 3.0 that is too damped to count as a plasmon. With such a loss a zero counts only if its width is under a fifth of its energy, and this one's width is 3.03 eV. The lowest zero that is sharp, or has little loss, is the plasmon at 10.09 eV.", "For light polarised in the direction in which the crystal conducts best, the ε₂ of the transitions between bands is already over 1 at 0.3 eV, the lowest energy that is looked at, so no onset is given. A clear window, in which it stays under 1 just above the plasmon, is looked for only where the plasmon lies under 5 eV.", "At 633 nm, by axis, ε is −4.7 + 16i at 23° from a, 3.3 + 16i along b and 4.4 + 25i at 36° from c. Depending on the polarisation, the reflectance runs from 47 to 56%, a contrast of 9 points.", "Between 0.5 and 5 eV, a small sphere of it in water absorbs with its most prominent peak at 4.92 eV, where its cross-section for each volume is 121 μm² per μm³ and ε is −3.2 + 3.5i for the polarisation that absorbs most. The sphere's plasmon needs ε₁ near −3.5 and a small ε₂.", "From 0.33 eV to 2.98 eV, ε₁ is negative for one polarisation and positive for another, and that is the widest of several such stretches. But to count as hyperbolic it has to be larger in size than ε₂ in both, and no such range is 0.05 eV wide. Within that stretch it comes nearest at 2.52 eV, where ε is −5.4 + 14i at 18° from c and 5.0 + 14i along b."]}, "run_times": {"this_property": ["r²SCAN single point with independent-particle optics (10 atoms, 240 k-points, 114 empty bands, k·p interpolation between the k-points): 30 min on 16 vCPUs (AMD EPYC)."]}}